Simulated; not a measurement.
{"formula": "KCu2Br2Cl", "space_group": "Cmcm", "property": "effective masses", "method": {"name": "r²SCAN+rVV10 without spin–orbit coupling or phonons, as the bare bands' conductivity masses, averaged over each edge's carriers at 300 K", "program": "The DFT code and BoltzTraP2 26.3.1", "known_error": "We have no test on bands as narrow as its holes', whose masses depend strongly on the functional, and whose real carriers often hop as small polarons, while in our tests the electrons' masses of 12 semiconductors were 8% off HSE06's."}, "notes": ["A carrier's mass is the harmonic mean over directions.", "The distance to the next band is the least at one k-point, among the states within 0.1 eV of the edge.", "Coordinates of k are in the reciprocal axes of the conventional cell.", "The remaining notes are on the crystal's structure and ground state.", "r²SCAN binds monovalent Cu in halides too weakly against divalent Cu and the metal, by 0.3 to 0.5 eV for each Cu atom in our tests against measurement. So it makes the real CuCl, CuBr and CuI unstable, and halides with less Cu too stable.", "r²SCAN+rVV10 puts Cu's and Ag's filled d levels too high, so such a compound's gap is typically 1 to 2 eV too narrow, and can close."], "caution": "Some of these results are doubtful; see the notes after them.", "values": {"electron_mass_mₑ": 0.37, "electron_masses_by_direction_mₑ": {"along a": 0.36, "along b": 0.36, "along c": 0.41}, "electron_density_of_states_mass_mₑ": 0.37, "effective_density_of_conduction_states_at_300_K_per_cm3": 5.6e+18, "conduction_bottom_at": "Γ", "distance_to_the_next_conduction_band_eV": 1.35, "hole_mass_mₑ": 10, "hole_masses_by_direction_mₑ": {"along c": 4.2, "along a": 34, "along b": 34}, "hole_density_of_states_mass_mₑ": 12, "effective_density_of_valence_states_at_300_K_per_cm3": 1e+21, "valence_top_at": "zone-boundary point k = (0, 1, 0)", "distance_to_the_next_valence_band_eV": 0.0}, "structure": {"cell": {"a": 9.638, "b": 12.369, "c": 5.042}, "sites": [["K", "4c", 0, 0.2173, 0.25], ["Cu", "8e", 0.3265, 0, 0], ["Br", "8g", 0.2043, 0.8647, 0.25], ["Cl", "4c", 0, 0.6035, 0.25]], "relaxed_in": "r²SCAN+rVV10", "starting_structure": "a calculated one from the Alexandria database"}, "ground_state": {"method": "r²SCAN+rVV10", "program": "dft", "energy_above_hull_meV_per_atom": 37, "magnetic_order": "none"}, "notes_on_the_results": {"notes": ["HSE06 puts the valence top at Γ, so the holes' masses may differ from these."]}, "run_times": {"this_property": ["r²SCAN+rVV10 single point with band energies, 5 runs (12 atoms, 32 k-points): from 7 s (bands at 42 k-points) to 18 s (bands at 320 k-points) on 16 vCPUs (Intel Xeon), summing to 61 s.", "r²SCAN+rVV10 single point with band energies (12 atoms, 32 k-points, bands at 14 k-points): 14 s on 4 vCPUs (Intel Xeon).", "BoltzTraP2, band interpolation and Boltzmann transport (12 atoms, 9 bands, 287 irreducible k-points): 14 s on 4 vCPUs (AMD EPYC).", "Together these used 18 vCPU-minutes."]}}